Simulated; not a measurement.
{"formula": "AgCoMnCl6", "space_group": "P-31c", "property": "magnetic ordering temperature, exchange couplings and magnons", "method": {"name": "r²SCAN linear response, with a classical Monte Carlo", "program": "The DFT code and UppASD 6.0.2"}, "notes": ["These values belong to the calculated collinear order, which may well not be the real one, and another order would have others.", "The spins are turned slightly, with all the electrons free to relax, and the energy is mapped on E = −Σ J e·e over pairs of unit vectors, so a positive J favours parallel spins.", "The response leaves out the U with which the crystal was relaxed.", "The model leaves out anisotropy, which can hold a collinear order against a small gain.", "The Curie–Weiss temperature is much rougher than an ordering temperature, and can have the wrong sign where couplings compete.", "A coupling's neighbours are the number of such pairs that an atom of its first site has, on average.", "The remaining notes are on the crystal's structure and ground state.", "r²SCAN+U can choose the wrong magnetic order, or give one to a crystal that really has none."], "caution": "Some of these results are doubtful; see the notes after them.", "values": {"curie_temperature_K": null, "mean_field_temperature_K": null, "curie_weiss_temperature_K": 99, "model_keeps_the_order": false, "magnon_bandwidth_meV": null, "mean_spins_with_what_they_induce_μB": {"Co": 2.98, "Mn": 4.03}, "chief_couplings": [{"pair": "Co–Mn", "distance_Å": 3.61, "neighbours": 3, "J_meV": -5.26}, {"pair": "Co–Mn", "distance_Å": 7.22, "neighbours": 3, "J_meV": 0.56}, {"pair": "Mn–Mn", "distance_Å": 6.25, "neighbours": 6, "J_meV": 2.05}, {"pair": "Mn–Mn", "distance_Å": 6.84, "neighbours": 6, "J_meV": 4.46}, {"pair": "Mn–Mn", "distance_Å": 9.27, "neighbours": 6, "J_meV": 3.24}, {"pair": "Co–Co", "distance_Å": 6.84, "neighbours": 6, "J_meV": -0.38}]}, "structure": {"cell": {"a": 6.254, "c": 11.624}, "sites": [["Ag", "2b", 0, 0, 0], ["Co", "2c", "1/3", "2/3", 0.25], ["Mn", "2d", "2/3", "1/3", 0.25], ["Cl", "12i", 0, 0.3493, 0.1323]], "relaxed_in": "r²SCAN+U (U = 2.3 eV on Co and 1.7 eV on Mn)", "starting_structure": "a calculated one from the Alexandria database"}, "ground_state": {"method": "r²SCAN+U", "program": "dft", "energy_above_hull_meV_per_atom": 26, "magnetic_order": "ferromagnetic", "kind_of_order_is_decided_in_this_method": false}, "notes_on_the_results": {"notes": ["An oxide or a halide without a gap is often a false metal, whose couplings can be far from the real crystal's.", "In this calculation it is a metal. The moment on Ag (0.11 μB) counts as induced, and not as a spin. Induced moments are by Hirshfeld's partitioning.", "All of one atom's couplings add up to: Co −16.3, Mn +47.6 meV. The model fades them out between 12 and 24 Å, and each sum is of the faded ones, though the chief couplings are given whole.", "Cooled in UppASD, the model ends in another collinear order, 13 meV per spin below this order. That gain is 62.3% of the cooled state's energy. In that state the Co–Mn pairs at 3.61 Å that are parallel in this order have a mean cosine of −1.00, and the Co–Mn pairs at 7.22 Å that are parallel in this order have a mean cosine of −1.00.", "In a classical Monte Carlo (UppASD) the cooled state orders at 203 K, against 244 K in mean field. Since that state isn't the collinear order that was calculated, neither of its temperatures is given as a value. Couplings from small turns may not hold so far from the calculated order, so they suggest only that turning some spins would lower it.", "The response is on a k-mesh of 320 points, with a smearing of 0.1 eV.", "A metal's distant couplings converge slowly. In our test on 142 metals of up to 16 atoms, by the force theorem, a k-mesh 1.5 times as fine, with the couplings faded out by 36 Å, changed the mean-field temperature by a median 1%. It changed those stiffnesses and magnon speeds that we would give as values by a median 3%, and one in ten by over 14%, and it reversed the order's stability against small turns in 9 of the metals.", "The remaining notes are on the crystal's structure and ground state.", "The magnetic order is undecided, since the lowest states are too close to rank with confidence.", "The Co and Mn ions lie on a symmetry axis and, by a rough count from the net moment, may have their d level partly filled, and no run started from a Jahn–Teller distortion that alternates from ion to ion. So r²SCAN+U could have missed a gap that needs such a distortion, or an order of the orbitals or charges.", "The crystal comes out as a metal with its U, which suits insulators: a U favours moments, and an order of charges or orbitals that would open a gap can be missed."]}, "run_times": {"this_property": ["r²SCAN single point (18 atoms, 48 k-points, spin-polarised, light settings): 20 s on 4 vCPUs (AMD EPYC).", "r²SCAN single point with exchange couplings (18 atoms, 320 k-points, spin-polarised): 7.0 min on 8 vCPUs (Intel Xeon).", "UppASD, classical Heisenberg Monte Carlo temperature scan with the model's ground state (4 spins and 1,144 couplings per cell, supercells of some thousands of spins): 4.6 min on 2 vCPUs (Intel Xeon).", "Together these used 66 vCPU-minutes."]}}